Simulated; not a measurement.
{"formula": "Ba8Bi5As", "space_group": "I-4", "property": "band gap", "method": {"name": "HSE06, without phonons or spin–orbit coupling", "program": "dft", "known_error": "In our tests HSE06 closed several narrow gaps, of up to 0.3 eV, and an optical one of 0.75 eV. A zero can also be false where the real crystal has a lower symmetry."}, "caution": "The crystal's structure or ground state is in some doubt; see the notes after the results.", "values": {"band_gap_eV": 0.0, "band_gap_with_spin_orbit_eV": null}, "structure": {"cell": {"a": 10.466, "c": 10.507}, "sites": [["Ba", "8g", 0.0709, 0.1895, 0.3005], ["Ba", "8g", 0.0723, 0.3277, 0.9556], ["Bi", "2a", 0, 0, 0], ["Bi", "8g", 0.1224, 0.2501, 0.6285], ["As", "2c", 0, 0.5, 0.25]], "relaxed_in": "r²SCAN+rVV10", "starting_structure": "a calculated one from the Alexandria database"}, "ground_state": {"method": "r²SCAN+rVV10", "program": "dft", "energy_above_hull_meV_per_atom": 35, "band_gap_eV": 0.0, "band_gap_with_spin_orbit_eV": 0.0, "magnetic_order": "none"}, "notes_on_the_results": {"notes": ["HSE06 with spin–orbit coupling wasn't run, since so plain a metal would have no gap with it either.", "The remaining notes are on the crystal's structure and ground state.", "The ground state's Fermi level lies about 0.5 eV below a gap of about 1.1 eV, with 2 holes between them for every 14 atoms.", "Spin–orbit coupling takes the ground state's density of states at the Fermi level from 1.00 to 0.53 per eV per atom. So large a change may come from a sharp peak, and is then unreliable."]}, "run_times": {"this_property": ["HSE06 single point with band energies (14 atoms, 3×3×3 k-mesh, bands at 8 k-points): 6.2 min on 16 vCPUs (AMD EPYC)."]}}